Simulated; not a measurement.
{"formula": "RbPm(SeO4)2", "space_group": "P-3", "property": "refractive index and optical absorption", "method": {"name": "r²SCAN by independent particles, moved to HSE06's gap, without excitons, local fields, phonons or spin–orbit coupling", "program": "our DFT code", "known_error": "We have no test with 4f electrons held in the core, and in our tests on 54 other crystals with direct gaps over 1.2 eV, it missed the refractive index measured below the gap by 3% on average."}, "notes": ["The 4f electrons of Pm are held in the core, so every transition from or to them is missing, and the real crystal can absorb light below these onsets.", "The onsets share the error of HSE06's gap. In our tests on 19 crystals other than halides to which it gave over 6 eV, HSE06 missed the measured gap, mostly an edge of absorption, by 0.65 eV on average, and was usually too narrow.", "The remaining notes are on the crystal's structure and ground state.", "Pm is calculated as trivalent, with its 4f electrons held in the core, so their moment and levels are left out. Its PAW file is pslibrary's, regenerated with an added f projector that was set by agreement with VASP.", "The gap in r²SCAN is usually too narrow, but the 4f levels that are left out, above all Pr's and Tb's, can really lie inside a wide gap, and make the real one narrower still."], "values": {"refractive_index_at_long_wavelengths": 1.62, "electronic_permittivity": 2.62, "refractive_index_at_589_nm": 1.64, "refractive_index_at_589_nm_by_polarisation": {"across c": 1.62, "along c": 1.66}, "birefringence_at_long_wavelengths": 0.033, "birefringence_at_589_nm": 0.035, "abbe_number": 53, "onset_of_direct_absorption_at_1_per_μm_eV": 6.57, "onset_above_band_gap_eV": 0.45, "onset_of_direct_absorption_at_10_per_μm_eV": 7.21, "direct_absorption_at_589_nm_per_μm": 0, "efficiency_of_an_ideal_solar_cell_0.5_μm_thick_by_direct_absorption_percent": 0.0}, "structure": {"cell": {"a": 5.516, "c": 8.453}, "sites": [["Rb", "1a", 0, 0, 0], ["Pm", "1b", 0, 0, 0.5], ["Se", "2d", "1/3", "2/3", 0.2563], ["O", "2d", "1/3", "2/3", 0.0656], ["O", "6g", 0.0876, 0.3622, 0.3264]], "relaxed_in": "r²SCAN", "starting_structure": "a calculated one from the Alexandria database"}, "ground_state": {"method": "r²SCAN", "program": "our DFT code", "energy_above_hull_meV_per_atom": 0, "magnetic_order_without_4f_moments": "none"}, "notes_on_the_results": {"notes": ["Every transition is moved up by 1.26 eV, which makes the least direct gap 6.12 eV, as in HSE06. That is also its band gap.", "The transition across r²SCAN's least direct gap, at Γ, is weak: its Kane energy 2|p|²/m is 0.04 eV, as a mean over polarisations (0.06 across c and 0.00 along c). That is summed over the 2 transitions within about 0.03 eV of the lowest. The first transition at that point whose mean Kane energy is 1 eV or more lies 1.03 eV higher.", "Direct absorption that is under 1 per μm, but can still matter in a thick piece, begins at the least direct gap of 6.12 eV.", "The polarisations' onsets lie close together: their spread, from where one reaches 1 per μm to where all do, is 0.01 eV.", "Up to 13 eV, the mean ε₂, smoothed by 0.1 eV, has peaks of 3.3 at 8.4 eV, 3.4 at 9.6 eV and 2.7 at 11.7 eV."]}, "run_times": {"this_property": ["Our DFT code, HSE06 single point (12 atoms, 24 k-points): 21 s on 16 vCPUs (Intel Xeon).", "Our DFT code, r²SCAN single point with independent-particle optics (12 atoms, 81 k-points, 100 bands, k·p interpolation between the k-points): 63 s on 4 vCPUs (Intel Xeon).", "Our DFT code, r²SCAN single point with independent-particle optics (12 atoms, 81 k-points, 1 k-point for the optics, 32 empty bands): 16 s on 4 vCPUs (Intel Xeon).", "Together these used 11 vCPU-minutes."]}}